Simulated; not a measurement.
{"formula": "Sr4GeAs4", "space_group": "P-43n", "property": "spin–orbit splittings at the band edges", "method": {"name": "r²SCAN with spin–orbit coupling", "program": "dft", "known_error": "In our tests on 11 semiconductors with no atom heavier than tellurium, r²SCAN's split-off energies were typically 5% under the measured ones (in Carrier and Wei, arXiv:cond-mat/0403409), while its gaps are usually too narrow, and its spin splittings have had only one test against measurement (Sakano et al., arXiv:1205.3005)."}, "notes": ["The bands, and so the gap, were made self-consistent with spin–orbit coupling, with no atom moved."], "caution": "The crystal's structure or ground state is in some doubt; see the notes after the results.", "values": {"r²SCAN_gap_without_the_coupling_eV": 1.08, "r²SCAN_gap_with_the_coupling_eV": 0.99, "valence_top_at": "Γ", "conduction_bottom_at": "Γ", "valence_spin_splitting_meV": 0, "conduction_spin_splitting_meV": 0}, "structure": {"cell": {"a": 12.785}, "sites": [["Sr", "8e", 0.1436, 0.1436, 0.1436], ["Sr", "24i", 0.0977, 0.3566, 0.8686], ["Ge", "2a", 0, 0, 0], ["Ge", "6c", 0.25, 0.5, 0], ["As", "8e", 0.3896, 0.3896, 0.3896], ["As", "24i", 0.1084, 0.3541, 0.6196]], "relaxed_in": "r²SCAN+rVV10", "starting_structure": "a calculated one from the Materials Project"}, "ground_state": {"method": "r²SCAN+rVV10", "program": "dft", "energy_above_hull_meV_per_atom": 0, "magnetic_order": "none"}, "notes_on_the_results": {"notes": ["Without the coupling, the valence edge at Γ is a threefold level. With it, the second pair of levels there lies under 1 meV lower than the first, and the third 269 meV lower. The closest fit to one threefold level has a split-off energy of 269 meV. That doesn't count as a value, since without the coupling another level lies only 213 meV beyond it, and may be among those pairs.", "Without the coupling, the conduction edge isn't a threefold level that lies clear of the other bands, so it gets no split-off energy.", "Spins at the valence edge: the band's two branches lie within 1 meV of each other. At Γ the level is fourfold, or nearly, so no one linear coefficient describes it.", "Spins at the conduction edge: the band's two branches lie within 1 meV of each other. At Γ the level is fourfold, or nearly, so no one linear coefficient describes it.", "The remaining notes are on the crystal's structure and ground state.", "At its size, the gap in r²SCAN+rVV10 is typically 20 to 40% too narrow, by our tests, and can be under half the real one."]}, "run_times": {"this_property": ["r²SCAN single point (72 atoms, 4 k-points): 40 s on 4 vCPUs (AMD EPYC).", "r²SCAN single point (72 atoms, 3×3×3 k-mesh): 24 s on 16 vCPUs (AMD EPYC).", "r²SCAN single point with band energies, 2 runs (72 atoms, 4 k-points): 22 s (bands at 2 k-points) and 30 s (bands at 6 k-points) on 16 vCPUs (AMD EPYC).", "r²SCAN+SOC single point with band energies (72 atoms, 4 k-points, with a search for the band edges over many further k-points): 26 min on 16 vCPUs (AMD EPYC).", "Together these used 7.2 vCPU-hours."]}}